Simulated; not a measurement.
{"formula": "NiRhSe6", "space_group": "P-1", "property": "altermagnetism and spin splitting", "method": {"name": "r²SCAN", "program": "dft", "known_error": "Its classing of a given order agreed with a second analysis for all 137 antiferromagnets in our tests, so it is as sure as the calculated order and structure."}, "notes": ["The remaining notes are on the crystal's structure and ground state.", "r²SCAN can choose the wrong magnetic order, or give one to a crystal that really has none."], "caution": "The crystal's structure or ground state is in some doubt; see the notes after the results.", "values": {"is_altermagnet": false, "largest_spin_moment_within_a_sphere_μB": 0.17}, "structure": {"cell": {"a": 5.79, "b": 5.815, "c": 5.981, "alpha": 100.57, "beta": 110.82, "gamma": 91.37}, "sites": [["Ni", "1a", 0, 0, 0], ["Rh", "1e", 0.5, 0.5, 0], ["Se", "2i", 0.0643, 0.3411, 0.8799], ["Se", "2i", 0.3215, 0.8622, 0.8794], ["Se", "2i", 0.4433, 0.3425, 0.5658]], "relaxed_in": "r²SCAN", "starting_structure": "a calculated one from the Alexandria database"}, "ground_state": {"method": "r²SCAN", "program": "dft", "energy_above_hull_meV_per_atom": 83, "magnetic_order": "antiferromagnetic"}, "notes_on_the_results": {"notes": ["In the calculated order, spins are parallel out to 2.29 Å, and opposed in all of the Se3–Se3 pairs at 4.03 Å and in none at 4.98 Å. An element's sites are numbered as they come in the structure. The real crystal's pattern can be another.", "It isn't an altermagnet, since a translation takes one spin's atoms to the other's, which makes the two spins' bands the same at every k-point. None of the orders that were searched is one.", "The remaining notes are on the crystal's structure and ground state.", "In r²SCAN, a gap as narrow as this crystal's is often half the real one, or less."]}}